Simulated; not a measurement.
{"series": "Pb through openings in monolayer 1H-WS₂", "what_changes": "the opening", "about": "These values are gathered from the members' own records, and the series may have further members that aren't given here. A pair of members is compared in the methods that have both. The methods disagree on it if two put it in opposite orders, each by more than any stated margin, and it's otherwise too close to tell if one is within that margin. Signs are counted likewise. A percentage is null where the mean size is within the margin. Agreement between methods doesn't show that they're right.", "quantities": [{"quantity": "the barrier for one neutral atom to pass through, from where it lands on the upper face (0 where it falls into the opening; a low one can hide a deep trap, as it leaves out the energy to get away), in eV", "methods_and_checks": ["Plane-wave PAW DFT in our DFT code, on a neutral, free-standing sheet. r²SCAN+rVV10 (in TaS₂ and NbS₂, rev-vdW-DF2) relaxed the minima and paths, which the learned potential PET-MAD-S 1.6 proposed, and the other functionals are single points at its structures. The barriers are unchecked, as we found no measured one for a metal's passage through a known opening. Against related measurements, mostly on supported sheets or bulk crystals, r²SCAN+rVV10 missed two of our marks. Taking a top under the free atom's energy plus 0.3 eV as passable, it gave 4 of 5 reported outcomes (3 of them inferred with DFT's help), but not the only one that was blocked, Au at bilayer silica. For K on graphene it gave a binding 46% (0.46 eV) stronger, and a height just over 7% lower, than those on graphite, against marks of 25% and 7%. It met our marks on 6 bond lengths in graphene's holes (1.2% off on average; 4 are EXAFS fits of N-doped carbon powders) and on adatoms' sites and magnetism (5 of 6 right, but not Co's site). The search can miss a lower path or minimum. A second one, with other random starts and twice the effort, moved 5 of 58 random cases' barriers by over 0.1 eV: one down by 0.4 eV (53%), and four up by 8 to 14%. Another learned potential led DFT to a barrier over 0.1 eV lower in 2 of 27 (by 4 to 5%), and to such a deeper minimum in 1 of 28 (by 7% of its binding). Cells about twice as large moved 10 barriers by 0.05 eV on average (1.5% of their mean, but 45% of the smallest), and their binding energies by up to 7%, though the cases that depend most on the k-mesh weren't among them. In 4 cases VASP, on the same structures, differed by up to 0.02 eV in the barrier (at most 8%) and up to 0.13 eV in the binding energy (29% of that one)."], "members": [{"member": "O in place of one S of the upper face", "note": "In r²SCAN+rVV10 the cell's moment is 2 μB at the upper landing and 0 at the top, so the barrier assumes that the spin changes freely on the way.", "r²SCAN+rVV10": 8.09, "HSE06+rVV10": 7.39, "rev-vdW-DF2": 8.12, "RPBE": 8.67}, {"member": "no defect", "note": "In r²SCAN+rVV10 the cell's moment is 2 μB at the upper landing and 0 at the top, so the barrier assumes that the spin changes freely on the way.", "r²SCAN+rVV10": 8.29, "HSE06+rVV10": 7.87, "rev-vdW-DF2": 8.11, "RPBE": 8.69}, {"member": "one S vacancy in the upper face", "note": "In r²SCAN+rVV10 the cell's moment is 2 μB at the upper landing and 0 at the top, so the barrier assumes that the spin changes freely on the way.", "r²SCAN+rVV10": 8.79, "HSE06+rVV10": 8.66, "rev-vdW-DF2": 8.51, "RPBE": 8.64}, {"member": "one W vacancy", "note": "In r²SCAN+rVV10 the opening holds the atom 2.7 eV more tightly than the perfect sheet does, so getting away costs more than passing.", "r²SCAN+rVV10": 1.69, "HSE06+rVV10": 1.43, "rev-vdW-DF2": 1.57, "RPBE": 1.83}, {"member": "two S vacancies, one in each face and as close as they can be", "r²SCAN+rVV10": 5.41, "HSE06+rVV10": 4.94, "rev-vdW-DF2": 5.6, "RPBE": 6.09}, {"member": "two neighbouring S vacancies in the upper face", "note": "In r²SCAN+rVV10 the cell's moment is 2 μB at the upper landing and 0 at the top, so the barrier assumes that the spin changes freely on the way.", "r²SCAN+rVV10": 7.08, "HSE06+rVV10": 7.04, "rev-vdW-DF2": 6.86, "RPBE": 6.99}, {"member": "a vacancy of one W and three of its S neighbours (cut from the upper face)", "note": "In r²SCAN+rVV10 the opening holds the atom 2.3 eV more tightly than the perfect sheet does, so getting away costs more than passing.", "r²SCAN+rVV10": 1.71, "HSE06+rVV10": 1.56, "rev-vdW-DF2": 1.65, "RPBE": 1.74}, {"member": "two neighbouring empty S columns", "r²SCAN+rVV10": 4.33, "HSE06+rVV10": 3.9, "rev-vdW-DF2": 4.49, "RPBE": 5.02}, {"member": "a vacancy of one W and all its six S neighbours", "note": "From above the atom relaxes as far as it does from below, so no barrier was found on the way in. What holds it back is the depth of its minimum. In r²SCAN+rVV10 the opening holds the atom 6.1 eV more tightly than the perfect sheet does, so getting away costs more than passing. ", "r²SCAN+rVV10": 0.0}], "agreement": {"margin": 0.1, "all methods": {"on_each_member's_sign": {"agree": 8, "disagree": 0}, "on_each_pair's_order": {"agree": 24, "disagree": 0, "too_close_to_tell": 4}}, "HSE06+rVV10 against r²SCAN+rVV10": {"on_each_member's_sign": {"agree": 8, "disagree": 0}, "on_each_pair's_order": {"agree": 27, "disagree": 0, "too_close_to_tell": 1}, "mean_difference": -0.325, "mean_absolute_difference_as_percent_of_the_mean_size": 5.7, "mean_absolute_difference_in_changes_between_members_as_percent_of_their_mean_size": 7.7}, "rev-vdW-DF2 against r²SCAN+rVV10": {"on_each_member's_sign": {"agree": 8, "disagree": 0}, "on_each_pair's_order": {"agree": 26, "disagree": 0, "too_close_to_tell": 2}, "mean_difference": -0.06, "mean_absolute_difference_as_percent_of_the_mean_size": 2.7, "mean_absolute_difference_in_changes_between_members_as_percent_of_their_mean_size": 6.2}, "RPBE against r²SCAN+rVV10": {"on_each_member's_sign": {"agree": 8, "disagree": 0}, "on_each_pair's_order": {"agree": 24, "disagree": 0, "too_close_to_tell": 4}, "mean_difference": 0.285, "mean_absolute_difference_as_percent_of_the_mean_size": 6.1, "mean_absolute_difference_in_changes_between_members_as_percent_of_their_mean_size": 12.2}}}, {"quantity": "the atom's binding energy in the deepest minimum that was found at the opening with the sheet's atoms in their places, from the free atom (positive where it binds), in eV", "methods_and_checks": ["Plane-wave PAW DFT in our DFT code, on a neutral, free-standing sheet. r²SCAN+rVV10 (in TaS₂ and NbS₂, rev-vdW-DF2) relaxed the minima and paths, which the learned potential PET-MAD-S 1.6 proposed, and the other functionals are single points at its structures. The barriers are unchecked, as we found no measured one for a metal's passage through a known opening. Against related measurements, mostly on supported sheets or bulk crystals, r²SCAN+rVV10 missed two of our marks. Taking a top under the free atom's energy plus 0.3 eV as passable, it gave 4 of 5 reported outcomes (3 of them inferred with DFT's help), but not the only one that was blocked, Au at bilayer silica. For K on graphene it gave a binding 46% (0.46 eV) stronger, and a height just over 7% lower, than those on graphite, against marks of 25% and 7%. It met our marks on 6 bond lengths in graphene's holes (1.2% off on average; 4 are EXAFS fits of N-doped carbon powders) and on adatoms' sites and magnetism (5 of 6 right, but not Co's site). The search can miss a lower path or minimum. A second one, with other random starts and twice the effort, moved 5 of 58 random cases' barriers by over 0.1 eV: one down by 0.4 eV (53%), and four up by 8 to 14%. Another learned potential led DFT to a barrier over 0.1 eV lower in 2 of 27 (by 4 to 5%), and to such a deeper minimum in 1 of 28 (by 7% of its binding). Cells about twice as large moved 10 barriers by 0.05 eV on average (1.5% of their mean, but 45% of the smallest), and their binding energies by up to 7%, though the cases that depend most on the k-mesh weren't among them. In 4 cases VASP, on the same structures, differed by up to 0.02 eV in the barrier (at most 8%) and up to 0.13 eV in the binding energy (29% of that one)."], "members": [{"member": "O in place of one S of the upper face", "r²SCAN+rVV10": 1.03, "HSE06+rVV10": 1.0, "rev-vdW-DF2": 1.07, "RPBE": 0.31}, {"member": "no defect", "r²SCAN+rVV10": 0.95, "HSE06+rVV10": 0.94, "rev-vdW-DF2": 0.99, "RPBE": 0.43}, {"member": "one S vacancy in the upper face", "r²SCAN+rVV10": 2.96, "HSE06+rVV10": 3.28, "rev-vdW-DF2": 2.88, "RPBE": 1.98}, {"member": "one W vacancy", "r²SCAN+rVV10": 3.63, "HSE06+rVV10": 4.02, "rev-vdW-DF2": 3.43, "RPBE": 2.67}, {"member": "two S vacancies, one in each face and as close as they can be", "r²SCAN+rVV10": 2.69, "HSE06+rVV10": 2.99, "rev-vdW-DF2": 2.7, "RPBE": 1.81}, {"member": "two neighbouring S vacancies in the upper face", "r²SCAN+rVV10": 3.0, "HSE06+rVV10": 3.32, "rev-vdW-DF2": 2.93, "RPBE": 2.05}, {"member": "a vacancy of one W and three of its S neighbours (cut from the upper face)", "r²SCAN+rVV10": 3.21, "HSE06+rVV10": 3.38, "rev-vdW-DF2": 3.25, "RPBE": 2.44}, {"member": "two neighbouring empty S columns", "r²SCAN+rVV10": 3.29, "HSE06+rVV10": 3.63, "rev-vdW-DF2": 3.24, "RPBE": 2.36}, {"member": "a vacancy of one W and all its six S neighbours", "r²SCAN+rVV10": 7.05, "HSE06+rVV10": 7.39, "rev-vdW-DF2": 6.98, "RPBE": 6.1}], "agreement": {"margin": 0.1, "all methods": {"on_each_member's_sign": {"agree": 9, "disagree": 0}, "on_each_pair's_order": {"agree": 31, "disagree": 0, "too_close_to_tell": 5}}, "HSE06+rVV10 against r²SCAN+rVV10": {"on_each_member's_sign": {"agree": 9, "disagree": 0}, "on_each_pair's_order": {"agree": 31, "disagree": 0, "too_close_to_tell": 5}, "mean_difference": 0.238, "mean_absolute_difference_as_percent_of_the_mean_size": 8.0, "mean_absolute_difference_in_changes_between_members_as_percent_of_their_mean_size": 9.2}, "rev-vdW-DF2 against r²SCAN+rVV10": {"on_each_member's_sign": {"agree": 9, "disagree": 0}, "on_each_pair's_order": {"agree": 33, "disagree": 0, "too_close_to_tell": 3}, "mean_difference": -0.0378, "mean_absolute_difference_as_percent_of_the_mean_size": 2.2, "mean_absolute_difference_in_changes_between_members_as_percent_of_their_mean_size": 4.8}, "RPBE against r²SCAN+rVV10": {"on_each_member's_sign": {"agree": 9, "disagree": 0}, "on_each_pair's_order": {"agree": 33, "disagree": 0, "too_close_to_tell": 3}, "mean_difference": -0.851, "mean_absolute_difference_as_percent_of_the_mean_size": 27.5, "mean_absolute_difference_in_changes_between_members_as_percent_of_their_mean_size": 8.9}}}]}